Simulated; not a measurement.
{"formula": "Ni24Ir5", "space_group": "I-43m", "property": "relaxed structure and formation energy", "method": {"name": "r²SCAN", "program": "dft", "known_error": "On magnetic metals in our tests, it missed measured formation enthalpies by 0.08 eV per atom and volumes by 2% on average. Its competing phases and elements may have used any of our builds. Put on one zero, their energies agreed within 0.13 meV per atom in nine of ten, but about one magnetic run in fifty ended in another state."}, "notes": ["A learned potential took the relaxation's first steps, and DFT finished it. No distortion of lower symmetry was looked for, except any that an order of spins or orbitals brings, so the crystal may be unstable against one.", "The values with spin–orbit coupling rest on a further run, with no atom moved and the spins started along c. All the others leave it out.", "The hull is built from a list of measured and predicted phases of these elements, in the same method. Most of those were relaxed by a learned potential and then loosely by DFT, which in a few left the potential's cell as it was.", "In our tests the cohesive energies of 22 transition metals missed by 0.4 eV per atom on average, and a compound carries its elements' errors in proportion.", "The states at the Fermi level are averaged over about 0.1 eV.", "A label such as Ni1 counts that element's sites, in the structure's order.", "The formation energy is relative to ferromagnetic fcc Ni and fcc Ir.", "Our list of phases has no other structure of this formula, so none was compared.", "The magnetic orders were compared without spin–orbit coupling, which is strong on Ir, and can change which is lowest.", "r²SCAN can give a metal moments that are too large, or that the real one lacks, and can choose the wrong order."], "structure": {"cell": {"a": 8.684}, "sites": [["Ni", "24g", 0.0939, 0.0939, 0.2832], ["Ni", "24g", 0.1353, 0.1353, 0.5431], ["Ir", "2a", 0, 0, 0], ["Ir", "8c", 0.3163, 0.3163, 0.3163]], "relaxed_in": "r²SCAN", "before_relaxation": {"source": "a calculated one from the Alexandria database", "space_group": "I-43m", "cell": {"a": 8.768}, "sites": [["Ni", "24g", 0.0934, 0.0934, 0.284], ["Ni", "24g", 0.1377, 0.1377, 0.5429], ["Ir", "2a", 0, 0, 0], ["Ir", "8c", 0.3189, 0.3189, 0.3189]]}}, "values": {"formation_energy_eV_per_atom": 0.07, "energy_above_hull_meV_per_atom": 77, "cohesive_energy_eV_per_atom": 5.01, "band_gap_eV": 0.0, "states_at_fermi_level_per_eV_per_atom": 0.9, "unenhanced_sommerfeld_coefficient_mJ_per_K2_per_mol_of_atoms": 2.13, "density_g_per_cm3": 12.02, "volume_Å3_per_atom": 11.29, "magnetic_order": "ferromagnetic", "kind_of_order_is_decided_in_this_method": true, "net_moment_μB_per_formula_unit": 23.41, "formation_energy_with_spin_orbit_eV_per_atom": 0.066, "band_gap_with_spin_orbit_eV": 0.0, "states_at_fermi_level_with_spin_orbit_per_eV_per_atom": 0.93, "dimensions_of_bonding": 3, "is_polar": false, "nearest_neighbours_Å": {"Ni–Ni": 2.31, "Ni–Ir": 2.45}, "neighbours": {"Ni1": "8 Ni at 2.31 to 2.52 Å and 4 Ir (2 at 2.68, 1 at 2.72 and 1 at 2.75 Å) [distorted icosahedron]", "Ni2": "11 Ni at 2.31 to 2.65 Å and 2 Ir at 2.45 and 2.97 Å", "Ir1": "12 Ni at 2.72 Å and 4 Ir at 2.76 Å", "Ir2": "15 Ni at 2.45 to 2.97 Å and 1 Ir at 2.76 Å"}, "lowest_mixture_of_other_formulas": [{"formula": "Ni", "share_of_atoms": 0.655}, {"formula": "NiIr", "space_group": "I4_1/amd", "share_of_atoms": 0.345, "formation_energy_eV_per_atom": -0.021, "structure_is_from": "Alexandria"}], "energy_above_that_mixture_meV_per_atom": 77}, "run_times": {"relaxation_and_ground_state": ["The learned potential PET-OMat, first guess at the structure, which DFT may not use (29 atoms): 9 s on 4 vCPUs (Intel Xeon).", "r²SCAN single point (29 atoms, 3×3×3 k-mesh, spin-polarised): 97 s on 4 vCPUs (AMD EPYC 7R13).", "r²SCAN single point (29 atoms, 7×7×7 k-mesh, spin-polarised): 1.8 min on 16 vCPUs (Intel Xeon).", "r²SCAN relaxation (29 atoms, 5×5×5 k-mesh, spin-polarised, 5 steps): 2.4 min on 4 vCPUs (Intel Xeon Platinum 8488C).", "r²SCAN single point, 11 runs (light settings): from 25 s (29 atoms, 6×6×6 k-mesh) to 14 min (58 atoms, 108 k-points, spin-polarised) on 4 vCPUs, summing to 30 min.", "r²SCAN single point, 5 runs (58 atoms, spin-polarised): from 53 s (108 k-points, light settings) to 4.1 min (128 k-points) on 16 vCPUs, summing to 11 min.", "r²SCAN relaxation (58 atoms, 54 k-points, spin-polarised, 4 steps): 6.7 min on 4 vCPUs (Intel Xeon Platinum 8259CL).", "r²SCAN relaxation (58 atoms, 54 k-points, spin-polarised, 4 steps): 9 s on one H100 GPU.", "r²SCAN single point with band energies (29 atoms, 7×7×7 k-mesh, bands at 47 k-points, spin-polarised): 5.6 min on 4 vCPUs (Intel Xeon 6975P-C).", "r²SCAN single point with density of states (29 atoms, 4×4×4 k-mesh, 8×8×8 k-mesh for the density of states, spin-polarised): 1.8 min on 4 vCPUs (Intel Xeon Platinum 8488C).", "r²SCAN+SOC single point with density of states (29 atoms, 4×4×4 k-mesh, 8×8×8 k-mesh for the density of states): 9 s on one H100 GPU.", "Together these used 6.7 vCPU-hours and 18 s of an H100."]}}